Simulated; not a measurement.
{"formula": "Ba2Cu(AsO4)2", "space_group": "C2/m", "property": "refractive index and optical absorption", "method": {"name": "r²SCAN by independent particles, moved to HSE06's gap, without excitons, local fields, phonons or spin–orbit coupling", "program": "dft", "known_error": "We have no test on magnets, and in our tests on 54 other crystals with direct gaps over 1.2 eV, it missed the refractive index measured below the gap by 3% on average."}, "notes": ["The onsets share the error of HSE06's gap. In our tests on nine magnetic oxides of copper, HSE06's gap was always wider than the measured one, by 1.4 eV on average.", "The remaining notes are on the crystal's structure and ground state.", "r²SCAN can choose the wrong magnetic order, or give one to a crystal that really has none."], "caution": "Some of these results are doubtful; see the notes after them.", "structure": {"cell": {"a": 12.417, "b": 5.323, "c": 7.095, "beta": 106.93}, "sites": [["Ba", "4i", 0.3266, 0, 0.283], ["Cu", "2a", 0, 0, 0], ["As", "4i", 0.3667, 0, 0.7978], ["O", "4i", 0.2337, 0, 0.6473], ["O", "4i", 0.4567, 0, 0.6641], ["O", "8j", 0.1212, 0.2443, 0.0507]], "relaxed_in": "r²SCAN", "starting_structure": "a calculated one, made by putting other elements into a structure from the Materials Project or the Crystallography Open Database and relaxing it with the learned potential PET-OMat"}, "values": {"refractive_index_at_long_wavelengths": 1.68, "electronic_permittivity": 2.81, "refractive_index_at_589_nm": 1.7, "refractive_index_at_589_nm_by_polarisation": {"along c": 1.66, "perpendicular to the bc plane": 1.71, "along b": 1.73}, "birefringence_at_long_wavelengths": 0.056, "birefringence_at_589_nm": 0.071, "abbe_number": 44, "onset_of_direct_absorption_at_1_per_μm_eV": 4.27, "onset_above_band_gap_eV": 0.08, "onset_of_direct_absorption_at_10_per_μm_eV": 4.27, "direct_absorption_at_589_nm_per_μm": 0, "efficiency_of_an_ideal_solar_cell_0.5_μm_thick_by_direct_absorption_percent": 0.0}, "ground_state": {"method": "r²SCAN", "program": "dft", "energy_above_hull_meV_per_atom": 5, "magnetic_order": "antiferromagnetic"}, "notes_on_the_results": {"notes": ["Every transition is moved up by 2.33 eV, which makes the least direct gap 4.27 eV, as in HSE06. The band gap in HSE06 is 4.19 eV, and without phonons nothing is absorbed between the two.", "The transition across r²SCAN's least direct gap is weak: its Kane energy 2|p|²/m is 0.18 eV, as a mean over polarisations. No transition at that point up to 3.0 eV higher has a mean Kane energy of 1 eV. But absorption is strong just above that gap, so the transition across the least direct gap doesn't describe the edge.", "Some polarisation reaches 1 per μm at 4.27 eV, but from 4.41 to 4.95 eV none does, and only at 5.38 eV do they all. The first polarisation lies at 3° from b and the last at 20° from c, 89° apart. In between, the strongest absorption falls back to 0.00 per μm, at 4.52 eV.", "Up to 11 eV, the mean ε₂, smoothed, has peaks of 0.77 at 5.5 eV and 0.80 at 6.8 eV.", "The shift exceeds the gap that it corrects, so the strength of the absorption near the edge is uncertain. Where that absorption is strong, the index is uncertain too, even at long wavelengths. In a magnet one shift for all transitions is crude, and those within an ion's own shell, which colour many such crystals, are missing.", "A weaker band lies below the main absorption, and the onset at 1 per μm may be either's.", "The remaining notes are on the crystal's structure and ground state.", "Without a U, the gap in r²SCAN of a compound with moments on an open d shell can be several times too narrow."]}, "run_times": {"this_property": ["HSE06 single point with band energies (26 atoms, 18 k-points, bands at 6 k-points, spin-polarised): 68 s on 16 vCPUs (AMD EPYC).", "r²SCAN single point with independent-particle optics, 2 runs (26 atoms, 96 k-points, spin-polarised): 63 s (1 k-point for the optics, 60 empty bands) and 45 min (110 empty bands) on 16 vCPUs (AMD EPYC).", "Together these used 12 vCPU-hours."]}}